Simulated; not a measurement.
{"formula": "NaOsO3", "space_group": "Pnma", "property": "the elastic constants, and the bulk, shear and Young's moduli, in a hybrid", "method": {"name": "small strains in a hybrid, starting from the crystal as relaxed in PBE0", "program": "dft", "run_in": "PBE0", "as_run": ["The DFT code strained the relaxed crystal in PBE0. Its stresses aren't corrected for its coarse k-mesh, since we make no such correction for a magnetic insulator."], "in_general": "The crystal is strained slightly along each independent direction, in the hybrid that relaxed it and its own magnetic order. Each cell's atoms are relaxed on a coarse k-mesh, and r²SCAN's change of stress on a fine one corrects for that, except in a magnetic or correlated insulator, or where a strain nearly closes r²SCAN's gap. The moduli are Hill's means at 0 K. The DFT code relaxes the crystal and each strained cell's atoms, and gives the stresses. Our own scripts combine them and fit the constants."}, "notes": ["The DFT code strained the relaxed crystal in PBE0. Its stresses aren't corrected for its coarse k-mesh, since we make no such correction for a magnetic insulator."], "structure": {"cell": {"a": 5.367, "b": 7.562, "c": 5.322}, "sites": [["Na", "4c", 0.0315, 0.25, 0.4932], ["Os", "4a", 0, 0, 0], ["O", "4c", 0.488, 0.25, 0.5745], ["O", "8d", 0.2121, 0.5379, 0.7109]], "relaxed_in": "PBE0", "starting_structure": "a calculated one from the Materials Project"}, "values": {"bulk_modulus_in_GPa": 171, "shear_modulus_in_GPa": 105, "Young's_modulus_in_GPa": 261}, "notes_on_the_results": {"notes": ["Elastic constants in GPa (atoms relaxed under strains of about 1%, x along a and y in the plane of a and b): C₁₁ = 305, C₁₂ = 77.4, C₁₃ = 147, C₂₂ = 387, C₂₃ = 59.1, C₃₃ = 286, C₄₄ = 79.2, C₅₅ = 161, C₆₆ = 83.1.", "A polycrystal, by Hill's mean: bulk modulus 171 GPa, shear modulus 105 GPa, Young's modulus 261 GPa, Poisson's ratio 0.25."]}, "run_times": {"this_calculation": ["PBE0 relaxation in a fixed cell for the elastic constants, 7 runs (20 atoms, 32 k-points, spin-polarised): from 60 s to 1.8 min (both of those: 4 steps) on 16 vCPUs (AMD EPYC), summing to 9.9 min."]}}